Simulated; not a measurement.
{"material": "amorphous Zr₄₄Ge₃₇Hf₁₉ oxide", "nominal_atomic_percent": {"Ge": 12.33, "Hf": 6.33, "O": 66.67, "Zr": 14.67}, "how_its_cells_were_made": "The learned potential PET-MAD-S 1.6 cooled 6 melts of about 100 atoms (starting temperature 3700 to 4300 K) at 80 to 95 K/ps, with its pressure corrected to DFT's, to 45% of their starting temperature, and then to 300 K in a few ps. VASP, in r²SCAN+rVV10 without spin, then relaxed each glass's atoms and volume at 0 K. Springs kept the hot anions from pairing. So fast a quench leaves more disorder than a real glass has, and the composition may really crystallise or unmix.", "cell": "Number 3 of 6. One cell's values scatter about the glass's.", "atoms_in_the_cell": {"Ge": 13, "Hf": 6, "O": 68, "Zr": 15}, "structure": {"method": "A learned potential's quench, last relaxed in r²SCAN+rVV10 by our DFT code.", "cubic_cell_side_angstrom": 10.981, "positions_angstrom": {"Ge": [[0.07, 1.41, 2.42], [10.76, 1.17, 8.45], [4.31, 2.67, 7.27], [1.29, 5.38, 0.09], [4.57, 1.39, 3.32], [10.77, 3.43, 4.83], [4.0, 5.58, 8.55], [6.1, 5.31, 2.94], [3.6, 10.16, 9.73], [8.46, 8.95, 4.52], [3.77, 10.41, 6.18], [6.39, 9.54, 2.17], [3.49, 8.41, 1.37]], "Hf": [[4.29, 4.84, 0.64], [10.26, 7.1, 8.99], [2.03, 1.44, 5.03], [6.64, 6.95, 10.68], [4.93, 1.62, 10.86], [1.68, 2.13, 10.45]], "O": [[3.79, 8.63, 5.75], [9.17, 6.86, 7.25], [4.28, 1.0, 1.67], [5.3, 5.53, 9.81], [7.24, 4.02, 3.18], [7.07, 1.48, 10.52], [1.95, 10.37, 5.93], [3.25, 4.02, 7.88], [9.43, 10.9, 0.0], [5.9, 6.5, 4.14], [4.68, 9.36, 2.24], [3.38, 6.96, 7.66], [0.71, 2.81, 3.33], [9.33, 8.59, 10.02], [0.26, 6.75, 10.84], [9.41, 2.14, 9.07], [6.28, 1.73, 3.56], [2.65, 9.3, 0.01], [0.64, 8.57, 8.66], [5.75, 3.22, 0.86], [0.88, 6.42, 7.1], [7.68, 10.78, 8.59], [4.35, 7.1, 0.61], [8.27, 6.06, 9.75], [1.74, 3.54, 5.56], [5.39, 10.65, 6.79], [10.7, 5.05, 8.88], [7.14, 8.51, 0.93], [0.5, 3.8, 10.93], [0.7, 0.31, 9.64], [10.15, 0.06, 7.31], [2.34, 8.23, 2.65], [6.92, 9.28, 3.79], [6.63, 8.37, 9.27], [6.4, 5.75, 1.28], [8.65, 3.62, 0.72], [5.31, 5.43, 7.25], [1.02, 1.18, 1.02], [7.73, 1.58, 6.45], [5.35, 3.06, 5.96], [10.38, 4.33, 6.37], [2.72, 5.48, 9.96], [5.29, 2.23, 8.67], [8.22, 9.73, 6.09], [9.34, 1.43, 2.32], [6.52, 7.55, 6.62], [3.23, 1.4, 6.76], [7.71, 4.86, 5.84], [0.63, 8.07, 5.23], [3.24, 9.66, 8.11], [7.0, 0.04, 1.48], [0.23, 5.14, 4.13], [3.39, 3.12, 10.92], [1.05, 0.3, 3.49], [3.16, 5.81, 4.9], [5.25, 10.49, 10.28], [3.31, 2.58, 3.79], [0.97, 2.52, 8.43], [3.85, 0.23, 4.47], [2.27, 5.19, 1.56], [10.97, 9.26, 1.74], [3.2, 0.89, 9.87], [0.12, 1.72, 5.69], [9.14, 2.63, 4.62], [4.42, 4.72, 2.7], [9.05, 7.36, 4.33], [9.76, 10.12, 4.16], [7.68, 3.89, 8.51]], "Zr": [[10.37, 6.43, 5.53], [7.68, 10.18, 10.54], [7.55, 2.28, 1.63], [10.91, 9.65, 10.77], [1.85, 8.33, 7.05], [2.45, 4.54, 3.66], [7.38, 5.75, 7.5], [0.83, 9.25, 3.49], [6.72, 9.37, 7.45], [7.16, 3.1, 5.07], [4.7, 6.84, 5.74], [1.1, 4.4, 7.46], [9.22, 4.08, 9.93], [9.36, 0.64, 5.59], [7.34, 1.84, 8.47]]}}, "density": {"method": "The volume that VASP's r²SCAN+rVV10 gave after the learned potential's quench.", "known_error": "It was 4% from the measured density (root mean square) in 45 oxide glasses and dense films.", "g_per_cm3": 5.61}, "thermal_conductivity": {"method": "Calculated by the harmonic theory of Allen and Feldman, in r²SCAN+rVV10 without spin, by our plane-wave PAW DFT code. That relaxed the cell's atoms again at its volume, to 0.003 eV/Å, and found its force constants by perturbation theory, at 500 eV and Γ. They were interpolated to 4×4×4 wavevectors, with the long-ranged forces of the Born charges. A mode's diffusivity sums its couplings to the others by the heat flux, and we gave that sum's delta function a Gaussian's standard deviation of 1.1 meV, which is four spacings of the lower half of the modes. The modes have Bose–Einstein statistics, and the structure is frozen at every temperature. Anharmonicity, the long free paths of sound waves, any electrons' heat and a film's interfaces are left out.", "known_error": "It usually reads low, and it failed its check on films. For about 55 bulk oxide glasses at room temperature, it gave a median 0.8 of the measured value, and 0.65 to 1.1 for eight in ten. About a quarter of those were measured as diffusivities, which we multiplied by our own heat capacities. For 19 oxide and nitride films the median was 0.8 too, but that range was 0.5 to 1.6, and it predicted the changes between one laboratory's films no better than assuming none. In–Zn and In–Ga–Zn oxides read 0.45 to 0.75, and no oxide of Hf or Zr could be checked. Other temperatures are nearly unchecked, and the cold values can be much lower still, as Si₃N₄'s was at 100 K.", "at_300_k_w_per_m_k": 0.795, "along_x_y_and_z_at_300_k_w_per_m_k": [0.764, 0.838, 0.783], "by_temperature_w_per_m_k": {"100 K": 0.401, "150 K": 0.553, "200 K": 0.661, "250 K": 0.739, "300 K": 0.795, "400 K": 0.867, "500 K": 0.908, "600 K": 0.933}}, "dielectric_response": {"method": "Perturbation theory in r²SCAN+rVV10 by our DFT code, on a shifted 2×2×2 mesh, with the ions' part from the harmonic modes at Γ. One soft mode can dominate that part in a cell.", "known_error": "These weren't themselves checked against measurements. In 356 oxide cells both constants were a median 2% above those of a method in VASP, whose static constant erred by about 25% against measured oxides. That one was 1.6 to 1.8 times too high for five of nine films with much La or Zr, and only 0.4 to 0.6 of the four highest measured constants, those of Nb₂O₅, SrTa₂O₆, LaLuO₃ and a bismuth borate.", "electronic_dielectric_constant": 3.96, "static_dielectric_constant": 15.5, "mean_born_charges_e": {"Ge": 3.69, "Hf": 4.9, "O": -2.26, "Zr": 5.08}}, "run_times": ["r²SCAN+rVV10 relaxation, perturbation theory with a field and Allen–Feldman sums in our DFT code (102 atoms): 721 s on 16 vCPUs (AMD EPYC)."]}